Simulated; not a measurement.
{"formula": "MoPt2", "space_group": "Immm", "property": "thermal expansion", "method": {"name": "harmonic phonons by finite displacements in r²SCAN", "program": "Our DFT code for the forces and phonopy 4.13 for the interpolation, with our own scripts for the force constants and sums", "known_error": "In our tests of r²SCAN, 11 of 136 crystals with a measured structure had an imaginary mode, and in 7 crystals whose lowest mode was at 20i to 73i cm⁻¹, VASP's lay within 9 cm⁻¹ of it."}, "notes": ["The electrons are smeared by 0.15 eV, which weakens any anomaly that comes from the Fermi surface.", "In a metal an imaginary mode can depend on the functional: in our test on a compound without moments, one of about 70i cm⁻¹ in r²SCAN was a real 75 in PBEsol.", "The k-points can move a metal's low modes far: in our tests a denser mesh raised one by half in one metal, and made a large imaginary one real in another.", "Wavevectors q are in the reciprocal axes of the conventional cell.", "The values leave out spin–orbit coupling."], "caution": "Some of these results are doubtful; see the notes after them.", "structure": {"cell": {"a": 2.761, "b": 3.952, "c": 8.308}, "sites": [["Mo", "2a", 0, 0, 0], ["Pt", "4i", 0, 0, 0.3367]], "relaxed_in": "r²SCAN", "starting_structure": "a calculated one from the Materials Project"}, "values": {"mean_linear_expansion_at_300_K_1e-6_per_K": null}, "ground_state": {"method": "r²SCAN", "program": "our DFT code", "energy_above_hull_meV_per_atom": 0, "magnetic_order": "none"}, "notes_on_the_results": {"notes": ["No expansion was calculated, since the quasi-harmonic approximation needs every phonon to be real.", "The imaginary modes weren't calculated again with more k-points, although too few can make one where the bands are steep.", "There are imaginary modes at 4 of the 12 wavevectors that were calculated. The lowest calculated mode is 100i cm⁻¹ at q = (1/2, 1/2, 0). It has 89% of its kinetic energy on Mo and 11% on Pt, and moves the atoms mostly along a. Mo moves furthest. So the crystal, as calculated, would distort at 0 K, unless zero-point motion prevents it. Heat can make such a structure stable, which harmonic phonons can't show."]}, "run_times": {"this_property": ["Our DFT code, r²SCAN single point (3 atoms, 3,072 k-points): 14 s on 4 vCPUs (AMD EPYC).", "Our DFT code, r²SCAN single point, 38 runs: from 15 s (3 atoms, 3,072 k-points) to 58 s (12 atoms, 768 k-points) on 16 vCPUs (AMD EPYC), summing to 24 min.", "phonopy, phonon spectrum and thermal properties from given force constants (3 atoms): 2 s on 4 vCPUs (AMD EPYC).", "phonopy, phonon density of states from given force constants (3 atoms): 2 s on 4 vCPUs (AMD EPYC).", "Together these used 6.5 vCPU-hours."]}}